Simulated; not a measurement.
{"formula": "Zr2Mo3Co", "space_group": "R-3m", "property": "relaxed structure and formation energy", "method": {"name": "r²SCAN", "program": "dft", "known_error": "On magnetic metals in our tests, it missed measured formation enthalpies by 0.08 eV per atom and volumes by 2% on average. Its competing phases and elements may have used any of our builds. Put on one zero, their energies agreed within 0.13 meV per atom in nine of ten, but about one magnetic run in fifty ended in another state."}, "notes": ["A learned potential took the relaxation's first steps, and DFT finished it. No distortion of lower symmetry was looked for, except any that an order of spins or orbitals brings, so the crystal may be unstable against one.", "The hull is built from a list of measured and predicted phases of these elements, in the same method. Most of those were relaxed by a learned potential and then loosely by DFT, which in a few left the potential's cell as it was.", "In our tests the cohesive energies of 22 transition metals missed by 0.4 eV per atom on average, and a compound carries its elements' errors in proportion.", "The states at the Fermi level are averaged over about 0.1 eV.", "The formation energy is relative to ω-Zr (lower in r²SCAN than its usual form), bcc Mo and ferromagnetic fcc Co (lower in r²SCAN than its usual form).", "The relaxed crystal is itself among the listed phases, one from the Materials Project.", "r²SCAN puts the magnetic metals Cr, Fe and Co too low in energy beside many of their compounds, so one that has been made can seem unstable, most of all where that element is among its competing phases. In our tests, the formation energies of CoSb, Co₂P, Zr₂Co, HfCo₂, FeGe, FeSi and Cr₃Si lay about 0.1 to 0.2 eV per atom above measured ones, but those of Pt's alloys with Cr or Fe (CrPt₃, FePt, FePt₃ and Fe₃Pt) lay about as far below.", "r²SCAN can give a metal moments that are too large, or that the real one lacks, and can choose the wrong order."], "caution": "Some of these results are doubtful; see the notes after them.", "values": {"formation_energy_eV_per_atom": -0.088, "energy_above_hull_meV_per_atom": 83, "cohesive_energy_eV_per_atom": 5.59, "band_gap_eV": 0.0, "states_at_fermi_level_per_eV_per_atom": 0.8, "unenhanced_sommerfeld_coefficient_mJ_per_K2_per_mol_of_atoms": 1.89, "density_g_per_cm3": 8.51, "volume_Å3_per_atom": 17.22, "magnetic_order": "antiferromagnetic", "kind_of_order_is_decided_in_this_method": true, "net_moment_μB_per_formula_unit": 0.0, "dimensions_of_bonding": 3, "is_polar": false, "nearest_neighbours_Å": {"Mo–Mo": 2.6, "Mo–Co": 2.67, "Zr–Co": 3.05}, "neighbours": {"Zr": "3 Co at 3.05 Å, 9 Mo (6 at 3.09 and 3 at 3.12 Å) and 4 Zr (3 at 3.19 and 1 at 3.33 Å)", "Mo": "4 Mo at 2.60 Å, 2 Co at 2.67 Å and 6 Zr (4 at 3.09 and 2 at 3.12 Å) [icosahedron]", "Co": "6 Mo at 2.67 Å and 6 Zr at 3.05 Å [icosahedron]"}, "lowest_mixture_of_other_formulas": [{"formula": "ZrMo2", "space_group": "Fd-3m", "share_of_atoms": 0.5, "formation_energy_eV_per_atom": -0.13, "structure_is_from": "the Materials Project"}, {"formula": "ZrCo", "space_group": "Pm-3m", "share_of_atoms": 0.333, "formation_energy_eV_per_atom": -0.318, "structure_is_from": "the Materials Project"}, {"formula": "Mo", "share_of_atoms": 0.167}], "energy_above_that_mixture_meV_per_atom": 83}, "structure": {"cell": {"a": 5.205, "c": 13.212}, "sites": [["Zr", "6c", 0, 0, 0.3739], ["Mo", "9d", 0.5, 0, 0.5], ["Co", "3a", 0, 0, 0]], "relaxed_in": "r²SCAN", "before_relaxation": {"source": "a calculated one from the Alexandria database", "space_group": "R-3m", "cell": {"a": 5.222, "c": 13.211}, "sites": [["Zr", "6c", 0, 0, 0.3733], ["Mo", "9d", 0.5, 0, 0.5], ["Co", "3a", 0, 0, 0]]}}, "notes_on_the_results": {"notes": ["Another structure of this formula, one from the Materials Project in space group P6_3/mmc, lies 6 meV per atom below the crystal. That structure has a formation energy of −0.094 eV per atom and 17.2 Å³ per atom, and is listed with 12 atoms in its primitive cell. On its own mesh of k-points, that structure's gap is zero in r²SCAN.", "In its magnetic order, a distortion strains the crystal by up to 0.3%, which is averaged out in the structure that is given."]}, "run_times": {"relaxation_and_ground_state": ["The learned potential PET-OMat, first guess at the structure, which DFT may not use (6 atoms): 8 s on 4 vCPUs (AMD EPYC).", "r²SCAN single point, 6 runs: from 11 s (6 atoms, 432 k-points, light settings) to 44 s (6 atoms, 1,024 k-points, spin-polarised) on 4 vCPUs (Intel Xeon), summing to 2.4 min.", "r²SCAN single point, 4 runs (12 atoms, spin-polarised): from 20 s (256 k-points, light settings) to 50 s (512 k-points) on 16 vCPUs (Intel Xeon), summing to 1.9 min.", "r²SCAN relaxation, 3 runs (spin-polarised): from 12 s (6 atoms, 7×7×7 k-mesh, 7 steps) to 73 s (12 atoms, 512 k-points, 5 steps) on 16 vCPUs (Intel Xeon), summing to 1.8 min.", "r²SCAN single point with band energies (12 atoms, 512 k-points, bands at 298 k-points, spin-polarised): 84 s on 16 vCPUs (Intel Xeon).", "Together these used 91 vCPU-minutes."]}}